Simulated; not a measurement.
{"formula": "Ba8Sb4H2O", "space_group": "I4/mmm", "property": "Mössbauer parameters", "of": {"nucleus": "121Sb"}, "method": {"name": "r²SCAN+rVV10", "program": "dft", "known_error": "In our tests its isomer shifts missed 16 measured ones by 0.5 mm/s on average, and its quadrupole couplings missed 83 measured ones of various elements, three of them Sb's, by 10% in the median."}, "notes": ["The parameters are for atoms at rest. Velocities are for the γ ray of 37.13 keV. The coupling is eQVzz, for the ground level's tabulated quadrupole moment Q of −543 mb (Stone, IAEA, INDC(NDS)-0833, 2021). A site's number counts its element's sites in the structure's order.", "The isomer shift is against InSb, from the density at the nucleus by a straight line that is fitted to the measured shifts of 16 sites. In our tests that line put InSb itself at +0.47 mm/s, and not at zero. How well it ranks similar crystals hasn't been tested.", "Spin–orbit coupling is left out, which can move the gradients at and beside Sb. In our tests it moved some heavy elements' by next to nothing, and Bi's in Bi₂Se₃ by over half.", "The remaining notes are on the crystal's structure and ground state.", "Without spin–orbit coupling, a narrow gap in r²SCAN+rVV10 of a compound of Sb, Te, Hg or Tl can be too wide as well as too narrow.", "With spin–orbit coupling a gap in r²SCAN+rVV10 is usually too narrow, so it needn't be nearer the real one than the gap without."], "structure": {"cell": {"a": 5.182, "c": 37.761}, "sites": [["Ba", "4c", 0, 0.5, 0], ["Ba", "4d", 0, 0.5, 0.25], ["Ba", "4e", 0, 0, 0.0846], ["Ba", "4e", 0, 0, 0.3407], ["Sb", "4e", 0, 0, 0.1798], ["Sb", "4e", 0, 0, 0.433], ["O", "2a", 0, 0, 0], ["H", "4e", 0, 0, 0.2711]], "relaxed_in": "r²SCAN+rVV10", "starting_structure": "a calculated one from the Materials Project"}, "values": {"sites": {"Sb1": {"isomer_shift_mm_per_s": 1.23, "quadrupole_coupling_mm_per_s": 0.59, "Vzz_1e21_V_per_m2": -1.34, "asymmetry": 0, "Vzz_axis": "along c (along its bonds to Ba and H)"}, "Sb2": {"isomer_shift_mm_per_s": 1.3, "quadrupole_coupling_mm_per_s": 1.9, "Vzz_1e21_V_per_m2": -4.33, "asymmetry": 0, "Vzz_axis": "along c (towards a neighbouring Ba)"}}, "mean_isomer_shift_mm_per_s": 1.27}, "ground_state": {"method": "r²SCAN+rVV10", "program": "dft", "energy_above_hull_meV_per_atom": 6, "magnetic_order": "none"}, "notes_on_the_results": {"notes": ["By Löwdin's projections, Sb1's valence shell holds 1.54 s and 4.00 p electrons, of which the p orbital along the axis of Vzz holds 1.33 electrons, and the two across it 1.34 each on average; Sb2's valence shell holds 1.52 s and 4.02 p electrons, of which the p orbital along the axis of Vzz holds 1.35 electrons, and the two across it 1.33 each on average. These counts move charge from anions to cations, so they compare only between sites with like neighbours, and to about 0.03 electron. In our tests an imbalance of under 0.2 electron followed the gradient poorly. In a few test crystals an s electron was worth about −19 mm/s of shift, and a p electron +1."]}, "run_times": {"this_property": ["r²SCAN+rVV10 single point with electric field gradients (15 atoms, 81 k-points): 25 s on 4 vCPUs (AMD EPYC).", "r²SCAN+rVV10 single point (15 atoms, 81 k-points): 42 s on 4 vCPUs (AMD EPYC).", "Together these used 4.5 vCPU-minutes."]}}